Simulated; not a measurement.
{"series": "The cleavage of ThH2-type Pt2Si", "what_changes": "the plane", "about": "These values are gathered from the members' own records, and the series may have further members that aren't given here. A pair of members is compared in the methods that have both. The methods disagree on it if two put it in opposite orders, each by more than any stated margin, and it's otherwise too close to tell if one is within that margin. Signs are counted likewise. A percentage is null where the mean size is within the margin. Agreement between methods doesn't show that they're right.", "quantities": [{"quantity": "the lowest relaxed work of separation, in J/m²", "methods_and_checks": ["The work of separation is the energy to part the crystal at a cut, per unit area, and so is the sum of the two new faces' energies. The rigid one moves the two sides apart with no atom relaxed, and the traction is its slope with the opening. r²SCAN relaxed a member in VASP 6.6.1 (a patched build), and any other functional is a single point on its structures, strained to its own lattice but for HSE06 and r²SCAN+rVV10. The main method missed its check against published measurements, most of them taken from abstracts or at second hand: Griffith's toughness was off by 64% (1.3 MPa√m) at the median of 12 measured planes of metallic crystals, and too low in 9, as plastic flow adds to the real one, and the order was right in 60% of the pairs whose measurements differ by over 30%. The plane of lowest toughness was one that is seen to cleave most readily in 36 of 47 crystals."], "members": [{"member": "(1 0 1)", "r2SCAN": 2.81, "PBEsol": 3.04, "RPBE": 2.11, "r2SCAN+rVV10": 3.4}, {"member": "(0 0 1)", "r2SCAN": 3.07, "PBEsol": 3.33, "RPBE": 2.37, "r2SCAN+rVV10": 3.68}, {"member": "(1 1 0)", "r2SCAN": 3.47, "PBEsol": 3.73, "RPBE": 2.72, "r2SCAN+rVV10": 4.11}, {"member": "(1 0 0)", "r2SCAN": 3.37, "PBEsol": 3.63, "RPBE": 2.61, "r2SCAN+rVV10": 4.0}], "agreement": {"margin": 0.03, "all methods": {"on_each_member's_sign": {"agree": 4, "disagree": 0}, "on_each_pair's_order": {"agree": 6, "disagree": 0}}, "PBEsol against r2SCAN": {"on_each_member's_sign": {"agree": 4, "disagree": 0}, "on_each_pair's_order": {"agree": 6, "disagree": 0}, "mean_difference": 0.252, "mean_absolute_difference_as_percent_of_the_mean_size": 7.9, "mean_absolute_difference_in_changes_between_members_as_percent_of_their_mean_size": 3.9}, "RPBE against r2SCAN": {"on_each_member's_sign": {"agree": 4, "disagree": 0}, "on_each_pair's_order": {"agree": 6, "disagree": 0}, "mean_difference": -0.728, "mean_absolute_difference_as_percent_of_the_mean_size": 22.9, "mean_absolute_difference_in_changes_between_members_as_percent_of_their_mean_size": 10.1}, "r2SCAN+rVV10 against r2SCAN": {"on_each_member's_sign": {"agree": 4, "disagree": 0}, "on_each_pair's_order": {"agree": 6, "disagree": 0}, "mean_difference": 0.618, "mean_absolute_difference_as_percent_of_the_mean_size": 19.4, "mean_absolute_difference_in_changes_between_members_as_percent_of_their_mean_size": 7.5}}}, {"quantity": "the rigid work of separation, in J/m²", "methods_and_checks": ["The work of separation is the energy to part the crystal at a cut, per unit area, and so is the sum of the two new faces' energies. The rigid one moves the two sides apart with no atom relaxed, and the traction is its slope with the opening. r²SCAN relaxed a member in VASP 6.6.1 (a patched build), and any other functional is a single point on its structures, strained to its own lattice but for HSE06 and r²SCAN+rVV10. The main method missed its check against published measurements, most of them taken from abstracts or at second hand: Griffith's toughness was off by 64% (1.3 MPa√m) at the median of 12 measured planes of metallic crystals, and too low in 9, as plastic flow adds to the real one, and the order was right in 60% of the pairs whose measurements differ by over 30%. The plane of lowest toughness was one that is seen to cleave most readily in 36 of 47 crystals."], "members": [{"member": "(1 0 1)", "r2SCAN": 3.29, "PBEsol": 3.53, "RPBE": 2.49, "r2SCAN+rVV10": 3.92}, {"member": "(0 0 1)", "r2SCAN": 3.93, "PBEsol": 4.17, "RPBE": 3.12, "r2SCAN+rVV10": 4.55}, {"member": "(1 1 0)", "r2SCAN": 4.36, "PBEsol": 4.59, "RPBE": 3.5, "r2SCAN+rVV10": 4.98}, {"member": "(1 0 0)", "r2SCAN": 3.6, "PBEsol": 3.83, "RPBE": 2.8, "r2SCAN+rVV10": 4.22}], "agreement": {"margin": 0.03, "all methods": {"on_each_member's_sign": {"agree": 4, "disagree": 0}, "on_each_pair's_order": {"agree": 6, "disagree": 0}}, "PBEsol against r2SCAN": {"on_each_member's_sign": {"agree": 4, "disagree": 0}, "on_each_pair's_order": {"agree": 6, "disagree": 0}, "mean_difference": 0.235, "mean_absolute_difference_as_percent_of_the_mean_size": 6.2, "mean_absolute_difference_in_changes_between_members_as_percent_of_their_mean_size": 1.1}, "RPBE against r2SCAN": {"on_each_member's_sign": {"agree": 4, "disagree": 0}, "on_each_pair's_order": {"agree": 6, "disagree": 0}, "mean_difference": -0.818, "mean_absolute_difference_as_percent_of_the_mean_size": 21.5, "mean_absolute_difference_in_changes_between_members_as_percent_of_their_mean_size": 5.4}, "r2SCAN+rVV10 against r2SCAN": {"on_each_member's_sign": {"agree": 4, "disagree": 0}, "on_each_pair's_order": {"agree": 6, "disagree": 0}, "mean_difference": 0.622, "mean_absolute_difference_as_percent_of_the_mean_size": 16.4, "mean_absolute_difference_in_changes_between_members_as_percent_of_their_mean_size": 0.8}}}, {"quantity": "the peak of the rigid traction, in GPa", "methods_and_checks": ["The work of separation is the energy to part the crystal at a cut, per unit area, and so is the sum of the two new faces' energies. The rigid one moves the two sides apart with no atom relaxed, and the traction is its slope with the opening. r²SCAN relaxed a member in VASP 6.6.1 (a patched build), and any other functional is a single point on its structures, strained to its own lattice but for HSE06 and r²SCAN+rVV10. The main method missed its check against published measurements, most of them taken from abstracts or at second hand: Griffith's toughness was off by 64% (1.3 MPa√m) at the median of 12 measured planes of metallic crystals, and too low in 9, as plastic flow adds to the real one, and the order was right in 60% of the pairs whose measurements differ by over 30%. The plane of lowest toughness was one that is seen to cleave most readily in 36 of 47 crystals."], "members": [{"member": "(1 0 1)", "r2SCAN": 24.6, "PBEsol": 26.3, "RPBE": 20.6, "r2SCAN+rVV10": 26.4}, {"member": "(0 0 1)", "r2SCAN": 27.3, "PBEsol": 28.4, "RPBE": 23.6, "r2SCAN+rVV10": 28.9}, {"member": "(1 1 0)", "r2SCAN": 31.4, "PBEsol": 31.7, "RPBE": 26.7, "r2SCAN+rVV10": 33.0}, {"member": "(1 0 0)", "r2SCAN": 29.6, "PBEsol": 30.8, "RPBE": 25.0, "r2SCAN+rVV10": 31.3}], "agreement": {"margin": 0.3, "all methods": {"on_each_member's_sign": {"agree": 4, "disagree": 0}, "on_each_pair's_order": {"agree": 6, "disagree": 0}}, "PBEsol against r2SCAN": {"on_each_member's_sign": {"agree": 4, "disagree": 0}, "on_each_pair's_order": {"agree": 6, "disagree": 0}, "mean_difference": 1.07, "mean_absolute_difference_as_percent_of_the_mean_size": 3.8, "mean_absolute_difference_in_changes_between_members_as_percent_of_their_mean_size": 18.9}, "RPBE against r2SCAN": {"on_each_member's_sign": {"agree": 4, "disagree": 0}, "on_each_pair's_order": {"agree": 6, "disagree": 0}, "mean_difference": -4.25, "mean_absolute_difference_as_percent_of_the_mean_size": 15.1, "mean_absolute_difference_in_changes_between_members_as_percent_of_their_mean_size": 15.9}, "r2SCAN+rVV10 against r2SCAN": {"on_each_member's_sign": {"agree": 4, "disagree": 0}, "on_each_pair's_order": {"agree": 6, "disagree": 0}, "mean_difference": 1.67, "mean_absolute_difference_as_percent_of_the_mean_size": 5.9, "mean_absolute_difference_in_changes_between_members_as_percent_of_their_mean_size": 3.1}}}, {"quantity": "Griffith's toughness at its least, in MPa√m", "methods_and_checks": ["The work of separation is the energy to part the crystal at a cut, per unit area, and so is the sum of the two new faces' energies. The rigid one moves the two sides apart with no atom relaxed, and the traction is its slope with the opening. r²SCAN relaxed a member in VASP 6.6.1 (a patched build), and any other functional is a single point on its structures, strained to its own lattice but for HSE06 and r²SCAN+rVV10. The main method missed its check against published measurements, most of them taken from abstracts or at second hand: Griffith's toughness was off by 64% (1.3 MPa√m) at the median of 12 measured planes of metallic crystals, and too low in 9, as plastic flow adds to the real one, and the order was right in 60% of the pairs whose measurements differ by over 30%. The plane of lowest toughness was one that is seen to cleave most readily in 36 of 47 crystals."], "members": [{"member": "(1 0 1)", "r2SCAN": 0.74}, {"member": "(0 0 1)", "r2SCAN": 0.76}, {"member": "(1 1 0)", "r2SCAN": 0.94}, {"member": "(1 0 0)", "r2SCAN": 0.82}]}]}